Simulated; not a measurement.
{"formula": "FeIr2Ge4", "space_group": "C2/m", "property": "magnetocrystalline anisotropy and orbital moments", "method": {"name": "r²SCAN with spin–orbit coupling, in the projected form, by second variation, summed by tetrahedra", "program": "dft", "known_error": "On 20 ferromagnetic metals in our tests, given their measured structures and orders, it had the measured easy direction for 16 and the anisotropy constant within a factor of two for 10, but another order can reverse its sign. r²SCAN has no unique form for spins that can tilt. On 60 random magnets with small cells, in the DFT code but with smearing, older PAW data and coarser k-meshes, the spin–orbit part in its multicollinear form, which we trust less, differed from the projected form's by a median of 21%, and had the other sign for 6. In the projected form, second variation came within 10% of self-consistent runs for 56 of the 58 of those that had both."}, "notes": ["These values belong to the calculated collinear order, which may well not be the real one, and another order would have others.", "The anisotropy is for 0 K, and includes the dipolar energy. We haven't tested the orbital moments against measurements.", "An element's sites are numbered as they come in the structure.", "The remaining notes are on the crystal's structure and ground state.", "r²SCAN puts the magnetic metals Cr, Fe and Co too low in energy beside many of their compounds, so one that has been made can seem unstable, most of all where that element is among its competing phases.", "r²SCAN can give a metal moments that are too large, or that the real one lacks, and can choose the wrong order."], "caution": "Some of these results are doubtful; see the notes after them.", "structure": {"cell": {"a": 11.752, "b": 3.648, "c": 6.171, "beta": 116.18}, "sites": [["Fe", "2a", 0, 0, 0], ["Ir", "4i", 0.2482, 0, 0.2989], ["Ge", "4i", 0.1569, 0, 0.8386], ["Ge", "4i", 0.4089, 0, 0.7098]], "relaxed_in": "r²SCAN", "starting_structure": "a calculated one from the Alexandria database"}, "values": {"anisotropy_constant_MJ_per_m3": 0.2, "anisotropy_energy_meV_per_magnetic_atom": 0.15, "easy_axis": "b", "hard_axis": "[1 0 0.63]", "direction_is_clear_of_the_k_point_error": true, "orbital_moments_μB": {"spins along b": {"Fe": 0.072, "Ir": 0.019, "Ge2": 0.002}, "spins along [0.07 0 1]": {"Fe": 0.09, "Ir": 0.021, "Ge2": 0.0}}}, "ground_state": {"method": "r²SCAN", "program": "dft", "energy_above_hull_meV_per_atom": 110, "magnetic_order": "antiferromagnetic"}, "notes_on_the_results": {"notes": ["In the calculated order, spins are parallel out to 3.65 Å, and opposed in all of the Fe–Fe pairs at 6.15 Å and in none at 6.17 Å. The real crystal's pattern can be another.", "Spin–orbit coupling is added to the collinear state by second variation. In r²SCAN the spin moments within atomic spheres are Fe ±2.28, Ir ±0.08 μB.", "The easiest direction is b. Spins along [0.07 0 1] cost 0.149 meV per magnetic atom more, and along [1 0 0.63], the hardest, 0.587. The barrier between the first two is K = 0.201 MJ/m³, to within about 0.025 from the k-points and how they are summed.", "In meV per magnetic atom, the energy along [0.07 0 1] less that along b is made of +0.123 from spin–orbit coupling in second variation with smearing, +0.010 from removing the smearing and +0.016 from the dipolar fields between the atoms (without a sample's shape). Half the change in each element's spin–orbit energy is Fe −0.368, Ir +0.399, Ge +0.074. That splits what two elements cause together equally between them, and would add up to the first part if second order were exact.", "Orbital moments are means over a site's atoms, projected on orthogonalised (Löwdin) atomic orbitals, in second variation, and positive where parallel to the atom's spin.", "The elements' parts nearly cancel, so second variation may be far off a self-consistent result.", "The dipolar part is summed over the spin density of the run without spin–orbit coupling. It leaves out each atom's field on itself, taking an atom to be all the points that lie nearest to it. With touching spheres as the atoms, it would be +0.017 meV per magnetic atom, in place of +0.016.", "In its projected form, r²SCAN sees the spin density only along the direction that is being tested, so a tilt of the spins away from that direction has no exchange field.", "The finest k-mesh has 4,860 points. The directions' energies are summed on it by tetrahedra, which have no smearing but converge more slowly with the k-mesh. The density, the spin and orbital moments and the elements' shares have a Gaussian smearing of 0.1 eV. The PAW data and the cutoff, of 627 eV, are the defaults of the DFT code.", "The remaining notes are on the crystal's structure and ground state.", "The crystal's relaxation moved far from the starting structure."]}, "run_times": {"this_property": ["r²SCAN single point (14 atoms, 180 k-points, spin-polarised): 44 s on 8 vCPUs (Intel Xeon).", "NumPy and SciPy, dipolar sum over the spin density: 5 s on 8 vCPUs (Intel Xeon).", "r²SCAN single point with force-theorem magnetic anisotropy, continued from the converged state, 2 runs (14 atoms, 180 k-points, spin-polarised): 8.8 min (1,440-point k-mesh for the non-self-consistent bands) and 24 min (4,860-point k-mesh for the non-self-consistent bands) on 8 vCPUs (Intel Xeon).", "Together these used 4.4 vCPU-hours."]}}